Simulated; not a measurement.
{"formula": "DyAu2Al2", "space_group": "P4/nmm", "property": "electric field gradients and quadrupole couplings", "method": {"name": "r²SCAN", "program": "our DFT code", "known_error": "These runs use's own PAW data, which differ from the ground state's."}, "notes": ["The gradients are for atoms at rest. Vzz is the tensor's principal value of largest size. A coupling is the size of eQVzz/h, for the isotope's tabulated quadrupole moment Q (Stone, IAEA, INDC(NDS)-0833, 2021). A site's number counts its element's sites in the structure's order.", "Spin–orbit coupling is left out, which can move the gradients at and beside Au. In our tests it moved some heavy elements' by next to nothing, and Bi's in Bi₂Se₃ by over half.", "In our tests on five metals of lanthanides with 4f in the core, each relaxed in both codes, our DFT code's and VASP's gradients at atoms other than the lanthanide and Pt differed by up to a quarter, and small ones and their asymmetries by more.", "Any hyperfine field from the 4f moments of Dy is left out.", "The remaining notes are on the crystal's structure and ground state.", "Dy is calculated as trivalent, with its 4f electrons held in the core, so their moment and levels are left out. Its PAW file is pslibrary's, regenerated with an added f projector that was set by agreement with VASP.", "The ground state's values with spin–orbit coupling are our DFT code's without it, plus the changes that VASP finds in r²SCAN, since our DFT code can't add it with our PAW files that hold 4f electrons in the core."], "caution": "Some of these results are doubtful; see the notes after them.", "values": {"sites": {"Dy": {"Vzz_1e21_V_per_m2": null}, "Au1": {"Vzz_1e21_V_per_m2": -11.1, "asymmetry": 0.0, "Vzz_axis": "along c", "isotope": "197Au", "quadrupole_coupling_size_MHz": 146, "highest_NQR_line_MHz": 73.2}, "Au2": {"Vzz_1e21_V_per_m2": 7.56, "asymmetry": 0.0, "Vzz_axis": "along c (towards a neighbouring Al)", "isotope": "197Au", "quadrupole_coupling_size_MHz": 99.9, "highest_NQR_line_MHz": 50.0}, "Al1": {"Vzz_1e21_V_per_m2": -0.39, "asymmetry": 0.0, "isotope": "27Al", "quadrupole_coupling_size_MHz": 1.39, "highest_NQR_line_MHz": 0.417}, "Al2": {"Vzz_1e21_V_per_m2": -0.22, "asymmetry": 0.0, "isotope": "27Al", "quadrupole_coupling_size_MHz": 0.784, "highest_NQR_line_MHz": 0.235}}}, "structure": {"origin_choice": 2, "cell": {"a": 4.301, "c": 10.471}, "sites": [["Dy", "2c", 0.25, 0.25, 0.249], ["Au", "2a", 0.75, 0.25, 0], ["Au", "2c", 0.25, 0.25, 0.6338], ["Al", "2b", 0.75, 0.25, 0.5], ["Al", "2c", 0.25, 0.25, 0.8678]], "relaxed_in": "r²SCAN", "starting_structure": "a calculated one from the Open Quantum Materials Database"}, "ground_state": {"method": "r²SCAN", "program": "our DFT code", "energy_above_hull_meV_per_atom": 0, "magnetic_order_without_4f_moments": "none"}, "notes_on_the_results": {"notes": ["In 10²¹ V/m², Vzz comes out as +6.99 (asymmetry 0.00) at Dy. That isn't given as a value, since the 4f electrons are frozen as a round shell, which leaves out their own gradient.", "By Löwdin's projections in our DFT code, Au1's d orbitals hold 9.59 electrons, and dxy + dx²−y² − (dxz + dyz)/2 − dz² is +0.02, with z along the axis of Vzz; Au2's d orbitals hold 9.53 electrons, and dxy + dx²−y² − (dxz + dyz)/2 − dz² is 0.00, with z along the axis of Vzz. These counts move charge from anions to cations, so they compare only between sites with like neighbours, and to about 0.03 electron. A positive imbalance makes Vzz more positive, but uneven p orbitals, which aren't counted, often outweigh it.", "The gradient at Au1 and Au2 is less sure than the known error says. Those of linear gold(I) were 11 to 38% too small, and those of square-planar gold(III) up to 1.9 mm/s off, most of all where the measured one is near zero.", "At Al1 and Al2, a coarser mesh of k-points may change the gradient by up to a quarter, or by 0.04 × 10²¹ V/m² where it is small."]}, "run_times": {"this_property": ["Our DFT code, r²SCAN single point with electric field gradients (10 atoms, 2,000 k-points): 2.3 min on 4 vCPUs (Intel Xeon).", "Our DFT code, r²SCAN single point with electric field gradients on a coarser k-mesh as a check (10 atoms, 968 k-points): 45 s on 4 vCPUs (Intel Xeon).", "Our DFT code, r²SCAN single point (10 atoms, 432 k-points): 16 s on 4 vCPUs (AMD EPYC).", "Together these used 13 vCPU-minutes."]}}